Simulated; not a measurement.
{"property": "XPS core-level shifts at a defect", "host": "monoclinic ZrO₂", "formula": "ZrO2", "space_group": "P2_1/c", "defect": "Ge on a site of Zr next to Nb on a site of Zr", "symbol": "Ge_Zr–Nb_Zr(+1)", "charge": 1, "series": ["Core-level shifts of Ge in monoclinic ZrO₂", "Core-level shifts of Nb in monoclinic ZrO₂", "Core-level shifts of the host's atoms around a guest on a site of Zr next to Nb on a site of Zr in monoclinic ZrO₂"], "method": "Every value is calculated by DFT, and not measured, in the plane-wave PAW program VASP 6.6.1. The cell has 144 sites, on a lattice from r²SCAN in our DFT code, with one mean-value k-point, a cutoff of 410 eV, a finer grid for the density than usual and the PAW files Ge_d_GW, Nb_sv, O and Zr_sv. The start is the lowest state of this charge in an earlier search of many sites, shapes and spins, in r²SCAN and HSE06. Its relaxation is in the meta-GGA r²SCAN, as a closed shell. That state's bonds, charges and core levels are used to choose at most three atoms, within 5.5 Å of the defect. On that structure, r²SCAN, the screened hybrid HSE06 and the GGA PBEsol give each one's binding energy as the difference of two total energies (ΔSCF), without and with a whole core hole. Its electron leaves the cell, the valence electrons relax, and the atoms and the other core electrons are held. The hole has no spin, and there is no spin–orbit coupling. Such an energy holds a constant of the PAW file, so only its shift is given, from a reference in the same supercell. Our own code aligns each cell with the perfect one by its far atoms' core levels, and takes out the potential of a charged defect's images, as Kumagai and Oba's point charges (Phys. Rev. B 89, 195205) in the crystal's calculated static permittivity. Bader charges are from critic2, with the smooth valence density summed in the whole density's basins, so they can differ from all-electron ones. The warm-ups start from neutral atoms' density, which in a charged cell draws a harmless warning from VASP's mixer (BRMIX).", "definitions": "A positive shift is to a higher binding energy. It's that between two peaks of one sample, with one Fermi level, in the limit of few defects. A defect that moves the Fermi level also moves all the peaks together, which isn't counted. A charged defect's own potential is counted, with no screening by free carriers or by a nearby defect of the other sign. The initial-state part is from the Kohn–Sham core level in the ground state, and the screening part is the rest, which is negative where the electrons screen the hole better than at the reference. The final state is the one that an SCF with a closed shell reached, and there are no satellites, widths or intensities. Few atoms lie beside a dilute defect, so a shift doesn't show that its peak could be seen. A small v is a vacancy.", "lab_check": "This method missed its lab check, whose mark was a mean miss of 25%. On 36 shifts of a host's atom with one or two known bonds changed, r²SCAN's mean miss was 0.63 eV, or 56% of the measured shifts' mean size (59% in HSE06 and 52% in PBEsol). Of the 34 that were measured at 0.3 eV or more, it gave 33 the right sign and 1 almost no shift, but it gave the smaller shift of Si–H in silicon the wrong sign. All are lines of O, C, Si, Ge or As, so no metal's line was checked, and none was measured at a lone defect in a bulk crystal. They are of the same bond at a surface, at an interface or in a film, where its strain, screening and charge differ. Our shift was too large in 13 of the 14 where our defect was charged (mostly O–H), and too small in 15 of the 22 where it was neutral. On 6 shifts between two forms of a guest, mostly in heavily doped or implanted samples, r²SCAN's mean miss was 2.55 eV (89%), with every sign right. Most of that miss is from two shifts in SiO₂ between forms of opposite charge, which it made about 2.5 times too large.", "known_error": "In our tests in r²SCAN, a cell about twice as large moved 35 shifts at 16 charged defects by a mean 0.02 eV (1.5% of their mean size) and at most 0.08, and 12 shifts at 6 neutral ones by a mean 0.04 eV (6%) and at most 0.15, at a deep defect in silicon. A cutoff of 600 eV with harder PAW files for the light elements moved 20 shifts by a mean 0.01 eV (0.7%). Like atoms' core levels in the perfect cells differ by up to 0.04 eV, and mostly by under 0.01, so a shift of under 0.1 eV means little. Searching 61 defects again, with three times the random moves, found a lower state at 7 of their 183 stable charges (4%).", "lines": [{"line": "Ge 2p", "atom": "Ge1", "which": "the defect's own Ge", "neighbours_in_r²SCAN": "6 O at 1.86 to 2.15 Å", "Bader_charge_in_r²SCAN_e": 2.48, "against": "the line of Ge_Zr(0) in the same crystal", "shift_eV": {"r²SCAN": 0.14, "HSE06": 0.15, "PBEsol": 0.14}, "agreement_between_methods": "The three methods agree on the sign. They span 0.01 eV, or 7% of their mean size.", "parts_in_r²SCAN_eV": {"initial_state": 0.15, "screening": -0.01}, "alignment_and_images_included_in_r²SCAN_eV": 0.15, "reference_sites_in_r²SCAN": [{"neighbours": "6 O at 1.86 to 2.18 Å", "Bader_charge_e": 2.47}]}, {"line": "Nb 3d", "atom": "Nb2", "which": "the defect's own Nb", "neighbours_in_r²SCAN": "7 O at 1.92 to 2.32 Å", "Bader_charge_in_r²SCAN_e": 2.83, "against": "the line of Nb_Zr(+1) in the same crystal", "shift_eV": {"r²SCAN": -0.23, "HSE06": -0.24, "PBEsol": -0.22}, "agreement_between_methods": "The three methods agree on the sign. They span 0.02 eV, or 9% of their mean size.", "parts_in_r²SCAN_eV": {"initial_state": -0.25, "screening": 0.02}, "alignment_and_images_included_in_r²SCAN_eV": -0.11, "reference_sites_in_r²SCAN": [{"neighbours": "7 O at 1.92 to 2.26 Å", "Bader_charge_e": 2.84}]}, {"line": "O 1s", "atom": "O5", "which": "the O whose bonds the defect changes most, or one of several such, which is on or near a site of its own, 1.9 Å from the nearest part of the defect", "neighbours_in_r²SCAN": "1 Ge at 1.93 Å, 1 Nb at 2.13 Å and 1 Zr at 2.20 Å", "Bader_charge_in_r²SCAN_e": -1.27, "against": "the line of O on the same kind of site in the perfect crystal", "shift_eV": {"r²SCAN": 0.48, "HSE06": 0.51, "PBEsol": 0.45}, "shift_from_the_mean_line_of_all_its_sites_eV": {"r²SCAN": 0.26, "HSE06": 0.26, "PBEsol": 0.23}, "agreement_between_methods": "The three methods agree on the sign. They span 0.06 eV, or 12% of their mean size.", "parts_in_r²SCAN_eV": {"initial_state": 0.63, "screening": -0.15}, "alignment_and_images_included_in_r²SCAN_eV": 0.05, "reference_sites_in_r²SCAN": [{"share": 0.5, "neighbours": "4 Zr at 2.15 to 2.27 Å", "Bader_charge_e": -1.36, "shift_from_the_mean_eV": 0.22}, {"is_this_atom's": true, "share": 0.5, "neighbours": "3 Zr at 2.05 to 2.16 Å", "Bader_charge_e": -1.3, "shift_from_the_mean_eV": -0.22}]}], "structure_in_r²SCAN": {"shape": "One Ge lies on a 7-fold site of Zr, with 6 O at 1.86 to 2.15 Å. One Nb lies on a 7-fold site of Zr, with 7 O at 1.92 to 2.32 Å. Those two atoms are 3.58 Å apart.", "largest_force_eV_per_Å": 0.02, "triplet_above_the_closed_shell_at_this_structure_and_k_point_eV": 3.88, "nearest_and_most_shifted_atoms": {"columns": "atom, x, y and z (Å from the defect's middle), Bader charge (e), and initial-state shift (eV; Ge 2p, Nb 3d, O 1s and Zr 3d) from its own site in the perfect crystal, or for one of the defect's own atoms from its reference", "rows": ["Ge1 0.142 1.088 -1.413 +2.48 +0.15", "Nb2 -0.142 -1.088 1.414 +2.83 -0.25", "O3 -1.398 2.117 -1.562 -1.30 +0.36", "O4 -1.331 0.265 2.092 -1.23 +0.71", "O5 -0.752 -0.344 -0.484 -1.27 +0.63", "O6 -0.522 0.369 -3.077 -1.30 +0.35", "O7 0.921 2.155 -0.004 -1.32 +0.38", "O8 1.496 -0.331 0.700 -1.22 +0.09", "O9 1.667 0.014 -2.032 -1.33 +0.27", "O10 -1.745 -2.205 1.038 -1.26 +0.52", "O11 0.472 -2.554 2.724 -1.31 +0.42", "O12 1.282 2.559 -2.494 -1.33 +0.13", "O13 0.912 -0.093 3.085 -1.32 +0.28", "O14 0.899 -2.745 0.159 -1.33 +0.07", "Zr15 -2.249 1.465 -3.478 +2.67 +0.08", "Zr16 2.061 1.390 1.789 +2.67 +0.07", "Zr17 -2.568 -1.539 -0.844 +2.68 +0.45"]}, "references": {"Ge_Zr(0)": "One Ge lies on a 7-fold site of Zr, with 6 O at 1.86 to 2.18 Å.", "Nb_Zr(+1)": "One Nb lies on a 7-fold site of Zr, with 7 O at 1.92 to 2.26 Å."}, "primitive_cell_Å": ["5.1534 0.0000 -0.0098", "0.0000 5.2249 0.0000", "-0.8617 0.0000 5.2606"], "supercell_matrix": [[-1, -2, -1], [1, -2, 1], [-2, 1, 1]], "nearest_image_Å": 12.5}, "run_times": ["r²SCAN relaxation in VASP, with core levels and a triplet's single point, 3 runs (144 atoms): 992 to 2,026 s each on 16 vCPUs (AMD EPYC).", "r²SCAN relaxation of the perfect cell in VASP, with core levels (144 atoms): 244 s on 16 vCPUs (Intel Xeon).", "r²SCAN single point in VASP, and its Bader charges in critic2, 4 runs (144 atoms): 326 to 570 s each on 16 vCPUs (AMD EPYC, Intel Xeon).", "r²SCAN single points without a core hole and with each, in VASP, from a semilocal warm-up, 4 runs (144 atoms): 432 to 888 s each on 16 vCPUs (AMD EPYC, Intel Xeon).", "HSE06 single point without a core hole, in VASP, from a semilocal warm-up, 4 runs (144 atoms): 681 to 1,329 s each on 16 vCPUs (AMD EPYC, Intel Xeon).", "HSE06 single point with a core hole, in VASP, from a semilocal warm-up, 7 runs (144 atoms): 851 to 1,325 s each on 16 vCPUs (AMD EPYC).", "PBEsol single points without a core hole and with each, in VASP, from a semilocal warm-up, 4 runs (144 atoms): 291 to 628 s each on 16 vCPUs (AMD EPYC, Intel Xeon).", "PBEsol single point without a core hole, in VASP, from a semilocal warm-up (144 atoms): 203 s on 16 vCPUs (AMD EPYC)."]}